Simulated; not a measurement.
{"material": "amorphous SiO₂/largely crystalline HfO₂ with an oxide layer of 75% Ti and 25% Li", "family": "dipole layers between amorphous silica and largely crystalline hafnia", "design": {"dopant": "Li", "codopant": "Ti", "share": 75}, "added_cations_1e14_per_cm2": {"Li": 1.81, "Ti": 5.44}, "method": "Learned potentials made this structure. NEP89 quenched the two films, and PET-MAD relaxed them, and then, with every mass set to 25 u, melted the middle of the stack at 5000 K, held it at 3200 K for 4.5 ps, cooled it to 1400 K in 9 ps and then to 100 K, and relaxed it. r²SCAN at 500 eV (PAW, Γ point, dipole correction) then relaxed it for up to 12 steps, towards 0.12 eV/Å. Atoms tagged 0 stayed where the potentials put them, and those tagged 2 moved as one body. The undoped stacks' and crystalline oxides' values were calculated beforehand in the DFT code, with the same PAW files. A threshold shift is the vacuum step of a blank, which is the same stack with a layer of HfO₂, less this stack's.", "check_against_measurements": "This method missed its check: for six elements, differences between mean shifts were 0.32 V off, where 0.25 was allowed and predicting no change gives 0.44. That supports a large change's direction, and not its size. The other quantities are unchecked. No measured shift was compared for Li. Measured with Ti alone, in other stacks: about +0.25 V for 1 nm of its oxide (Maeng et al., Applied Physics Letters 96, 082905, 2010).", "limits": "There is no silicon channel, gate metal or fixed charge, and the layer was put at the interface by hand. The potentials have no explicit long-range electrostatics. PET-MAD's energies favour large dipoles more than r²SCAN's do, so it probably exaggerates differences between layers. The slab's free faces can set its gap. The melt's height is fixed by an assumed volume for each oxide, which the added thickness mostly repeats.", "note": "This is one small glass. Its step scatters from glass to glass by 0.6 to 1.2 V, depending on the layer, so only the mean of many is a prediction. A state's shares are as the DFT code divides it among the atoms, and another division would give other shares.", "zero_of_the_shifts": "The blank only adds HfO₂ to HfO₂, which should shift nothing, yet its vacuum step lies 0.26 ± 0.05 V from that of the stack with no layer, for an unknown cause. So the zero of these shifts is unsure by about that much, and those from the blank were mostly more negative than the measured ones.", "threshold_shift_of_all_cells_V": {"mean": -0.454, "standard_error": 0.077, "cells": 128, "mean_from_the_stack_with_no_layer": -0.189}, "r2SCAN": {"vacuum_step_hafnia_less_silica_eV": -0.86, "slab_gap_eV": 2.785, "highest_filled_state_shares": {"O": 0.95, "Si": 0.0, "Hf": 0.05, "Li": 0.0, "Ti": 0.0}, "lowest_empty_state_shares": {"O": 0.2, "Si": 0.0, "Hf": 0.03, "Li": 0.0, "Ti": 0.77}, "threshold_shift_V": -0.733, "largest_force_left_eV_per_angstrom": 0.034, "dopants": {"Li": {"effective_coordination_number": 2.81, "oxygen_bond_angstrom": 1.959, "share_of_its_oxygens_on_Si": 0.33, "share_of_its_oxygens_on_Hf": 0.83}, "Ti": {"effective_coordination_number": 4.11, "oxygen_bond_angstrom": 1.864, "share_of_its_oxygens_on_Si": 0.09, "share_of_its_oxygens_on_Hf": 0.86}}, "Si_O_Si_bridges": 45, "oxygens_on_one_Si": 6, "O_O_bonds": 0}, "structure_from_the_learned_potentials": {"cell_angstrom": [10.5, 10.5, 28.0], "elements": "O O O Si O Si O Si O O O Si Si O Si O Si O O Si O O O Si Si O O O Si Si O Si O Si O Si O Si O Si O O Si O Si O O O O Si O O O O O O O O O O Si O Si O Si O O O O O Si O O O O O Hf O Hf Hf Hf Hf O O O O Hf O O Hf O O Hf O O Hf O O Hf O O O Hf O O O O Hf O Hf Hf O O O Hf O Hf O Hf O Hf O O Hf O O O O O O O O O O Hf Hf O Hf O Hf O O Hf O Li O O O Ti O Ti O O O O Ti O Li O Ti O O O Ti Ti", "tags": "000101100101110000010110110111000110101010011011010010101100001101010001111121112211212122222212221121112121221222111212111222212112112122122112111111111111111111111", "positions_angstrom": [[5.747, 2.725, 7.403], [1.735, 3.892, 5.434], [0.318, 4.396, 7.581], [6.234, 3.08, 8.944], [6.294, 5.914, 7.263], [4.714, 4.167, 11.261], [1.646, 3.754, 9.589], [0.259, 4.372, 5.953], [9.318, 0.576, 5.172], [7.92, 5.223, 11.724], [5.131, 6.697, 5.167], [9.866, 9.192, 11.133], [0.669, 4.94, 9.062], [9.108, 2.934, 11.571], [8.843, 1.992, 5.833], [10.344, 5.91, 5.55], [7.461, 5.685, 8.365], [9.013, 8.357, 5.812], [1.593, 8.544, 7.536], [7.008, 8.145, 10.295], [6.5, 4.325, 5.212], [5.735, 8.887, 9.58], [9.912, 0.188, 11.881], [5.953, 2.95, 5.814], [1.579, 8.041, 9.086], [6.822, 7.706, 11.881], [3.918, 0.04, 8.399], [9.934, 5.004, 10.116], [9.376, 4.549, 11.588], [4.302, 8.957, 8.763], [9.634, 3.344, 5.343], [9.035, 6.769, 6.014], [1.346, 0.962, 8.205], [2.226, 2.982, 10.865], [1.023, 2.279, 11.741], [6.416, 5.857, 5.634], [0.478, 8.84, 9.997], [2.049, 9.017, 6.054], [6.635, 1.918, 10.063], [10.226, 0.905, 8.236], [7.19, 6.7, 9.585], [4.352, 7.884, 7.506], [3.193, 3.701, 6.162], [1.335, 6.432, 9.071], [6.69, 6.099, 12.278], [0.735, 9.336, 5.196], [3.059, 8.418, 9.688], [5.276, 5.613, 11.674], [9.304, 1.963, 7.402], [6.28, 1.657, 11.689], [8.743, 6.346, 7.587], [9.842, 10.011, 7.509], [10.386, 4.958, 12.776], [4.4, 3.028, 5.249], [8.381, 9.032, 10.408], [3.531, 5.275, 6.643], [5.035, 3.926, 9.673], [3.167, 1.686, 10.715], [7.236, 1.981, 5.498], [2.794, 10.474, 6.161], [9.833, 9.723, 5.909], [7.792, 6.409, 5.059], [10.072, 1.685, 11.26], [7.372, 1.49, 12.886], [3.943, 6.858, 6.269], [9.85, 1.279, 9.725], [7.516, 4.09, 8.682], [10.055, 8.313, 12.478], [2.828, 7.73, 5.456], [3.059, 2.506, 7.284], [2.815, 0.906, 7.514], [5.316, 0.345, 11.879], [0.458, 5.46, 17.174], [6.691, 5.993, 13.856], [7.804, 0.346, 15.593], [8.998, 5.459, 18.68], [0.388, 5.607, 22.511], [5.451, 5.458, 18.823], [9.156, 4.274, 16.936], [0.386, 1.623, 18.799], [2.14, 8.271, 21.406], [7.387, 5.608, 22.511], [0.24, 8.291, 17.321], [2.152, 5.528, 18.998], [7.389, 6.86, 20.927], [5.643, 8.012, 19.203], [9.138, 8.271, 21.409], [1.909, 2.918, 19.148], [7.386, 4.136, 21.123], [5.635, 3.02, 21.413], [0.387, 9.386, 21.123], [9.136, 4.46, 22.938], [7.389, 0.355, 22.517], [7.386, 1.609, 20.935], [3.84, 8.288, 17.519], [0.388, 0.354, 22.517], [5.642, 9.708, 22.938], [2.138, 4.458, 22.94], [3.443, 0.616, 12.39], [5.35, 7.641, 15.498], [7.39, 9.389, 21.119], [2.025, 8.075, 19.196], [7.401, 6.763, 18.817], [9.21, 0.418, 18.077], [5.633, 1.652, 22.889], [9.184, 5.588, 15.354], [2.136, 6.9, 22.878], [0.238, 6.733, 18.779], [5.638, 6.903, 22.88], [3.886, 5.607, 22.509], [5.725, 3.883, 17.575], [3.884, 4.134, 21.12], [9.136, 9.706, 22.941], [9.139, 1.65, 22.889], [9.154, 9.613, 16.433], [9.062, 7.896, 19.328], [1.998, 4.133, 17.463], [2.135, 1.648, 22.891], [7.398, 6.816, 15.463], [5.635, 4.462, 22.935], [3.813, 6.666, 18.854], [6.396, 10.453, 18.533], [1.481, 6.856, 14.413], [2.136, 3.017, 21.415], [0.387, 6.859, 20.925], [3.888, 6.86, 20.925], [2.14, 9.705, 22.936], [3.468, 5.834, 16.798], [9.14, 6.901, 22.883], [2.265, 9.603, 12.791], [8.979, 2.914, 15.089], [0.387, 1.607, 20.933], [7.119, 5.456, 16.961], [0.096, 10.173, 15.189], [9.136, 3.019, 21.414], [0.957, 8.802, 14.007], [3.885, 1.608, 20.933], [5.64, 8.271, 21.406], [9.197, 2.7, 19.374], [3.89, 0.355, 22.516], [3.892, 9.387, 21.122], [2.425, 8.827, 15.642], [7.566, 1.571, 18.842], [0.388, 4.134, 21.123], [8.244, 8.714, 13.19], [3.85, 3.07, 16.951], [8.654, 8.247, 14.941], [5.853, 2.781, 19.189], [5.69, 9.232, 17.551], [0.256, 2.871, 17.188], [3.634, 7.368, 15.795], [5.908, 2.567, 15.393], [3.48, 1.461, 14.162], [7.352, 8.205, 17.212], [3.131, 4.115, 11.617], [4.365, 1.661, 15.742], [1.39, 4.05, 15.202], [0.318, 2.296, 15.292], [7.558, 2.95, 17.346], [0.425, 5.353, 14.509], [5.445, 3.004, 12.117], [1.653, 0.236, 17.977], [4.817, 0.081, 16.456], [7.576, 1.896, 14.727], [1.92, 9.085, 17.521]]}, "structure_after_r2SCAN": {"cell_angstrom": [10.5, 10.5, 28.0], "elements": "O O O Si O Si O Si O O O Si Si O Si O Si O O Si O O O Si Si O O O Si Si O Si O Si O Si O Si O Si O O Si O Si O O O O Si O O O O O O O O O O Si O Si O Si O O O O O Si O O O O O Hf O Hf Hf Hf Hf O O O O Hf O O Hf O O Hf O O Hf O O Hf O O O Hf O O O O Hf O Hf Hf O O O Hf O Hf O Hf O Hf O O Hf O O O O O O O O O O Hf Hf O Hf O Hf O O Hf O Li O O O Ti O Ti O O O O Ti O Li O Ti O O O Ti Ti", "tags": "000101100101110000010110110111000110101010011011010010101100001101010001111121112211212122222212221121112121221222111212111222212112112122122112111111111111111111111", "positions_angstrom": [[5.747, 2.725, 7.403], [1.735, 3.892, 5.434], [0.318, 4.396, 7.581], [6.222, 3.074, 8.921], [6.294, 5.914, 7.263], [4.602, 4.106, 11.148], [1.469, 3.748, 9.652], [0.259, 4.372, 5.953], [9.318, 0.576, 5.172], [7.767, 5.186, 11.682], [5.131, 6.697, 5.167], [9.762, 9.17, 11.063], [0.565, 4.958, 9.076], [8.986, 2.92, 11.504], [8.843, 1.992, 5.833], [10.344, 5.91, 5.55], [7.461, 5.685, 8.365], [9.013, 8.357, 5.812], [1.593, 8.544, 7.536], [6.928, 8.132, 10.266], [6.5, 4.325, 5.212], [5.676, 8.878, 9.558], [9.797, 0.143, 11.853], [5.953, 2.95, 5.814], [1.526, 8.043, 9.083], [6.683, 7.664, 11.834], [3.918, 0.04, 8.399], [9.78, 5.043, 10.068], [9.234, 4.542, 11.539], [4.258, 8.953, 8.75], [9.634, 3.344, 5.343], [9.035, 6.769, 6.014], [1.346, 0.962, 8.205], [2.071, 2.939, 10.888], [0.891, 2.245, 11.802], [6.416, 5.857, 5.634], [0.396, 8.862, 9.935], [2.049, 9.017, 6.054], [6.596, 1.872, 9.983], [10.226, 0.905, 8.236], [7.162, 6.701, 9.565], [4.352, 7.884, 7.506], [3.193, 3.701, 6.162], [1.264, 6.437, 9.092], [6.486, 6.038, 12.142], [0.735, 9.336, 5.196], [3.007, 8.43, 9.683], [5.123, 5.606, 11.403], [9.304, 1.963, 7.402], [6.144, 1.588, 11.571], [8.743, 6.346, 7.587], [9.842, 10.011, 7.509], [10.248, 4.953, 12.711], [4.4, 3.028, 5.249], [8.269, 9.049, 10.364], [3.531, 5.275, 6.643], [4.938, 3.838, 9.574], [2.946, 1.624, 10.587], [7.236, 1.981, 5.498], [2.794, 10.474, 6.161], [9.833, 9.723, 5.909], [7.792, 6.409, 5.059], [9.956, 1.658, 11.264], [7.225, 1.333, 12.746], [3.943, 6.858, 6.269], [9.83, 1.253, 9.72], [7.516, 4.09, 8.682], [9.886, 8.202, 12.34], [2.828, 7.73, 5.456], [3.059, 2.506, 7.284], [2.815, 0.906, 7.514], [5.15, 0.295, 11.686], [0.204, 5.275, 16.695], [6.261, 5.798, 13.686], [7.51, 0.133, 15.361], [8.758, 5.223, 18.329], [0.049, 5.335, 22.162], [5.101, 5.174, 18.494], [8.83, 4.022, 16.609], [0.054, 1.408, 18.479], [1.8, 8.0, 21.057], [7.048, 5.336, 22.162], [-0.041, 8.066, 16.974], [1.796, 5.296, 18.648], [7.05, 6.588, 20.578], [5.334, 7.73, 18.848], [8.798, 7.999, 21.06], [1.594, 2.674, 18.83], [7.047, 3.864, 20.774], [5.296, 2.748, 21.064], [0.048, 9.114, 20.774], [8.797, 4.188, 22.589], [7.05, 0.084, 22.168], [7.046, 1.337, 20.586], [3.51, 8.072, 17.243], [0.049, 0.083, 22.168], [5.303, 9.436, 22.59], [1.798, 4.186, 22.592], [3.247, 0.414, 12.137], [5.05, 7.52, 15.288], [7.051, 9.117, 20.771], [1.693, 7.833, 18.876], [7.102, 6.498, 18.498], [8.924, 0.173, 17.791], [5.293, 1.38, 22.54], [8.859, 5.386, 15.082], [1.797, 6.628, 22.53], [-0.058, 6.497, 18.416], [5.298, 6.631, 22.532], [3.547, 5.336, 22.16], [5.414, 3.622, 17.232], [3.545, 3.862, 20.772], [8.796, 9.435, 22.592], [8.8, 1.378, 22.54], [8.883, 9.383, 16.156], [8.752, 7.644, 18.976], [1.708, 3.881, 17.15], [1.796, 1.376, 22.543], [7.144, 6.597, 15.213], [5.296, 4.19, 22.586], [3.502, 6.408, 18.515], [6.109, 10.169, 18.155], [1.452, 6.701, 14.29], [1.796, 2.745, 21.067], [0.048, 6.587, 20.577], [3.549, 6.588, 20.577], [1.801, 9.434, 22.587], [3.18, 5.637, 16.476], [8.801, 6.629, 22.534], [2.073, 9.398, 12.555], [8.751, 2.727, 14.819], [0.048, 1.336, 20.585], [6.819, 5.195, 16.686], [-0.182, 9.989, 14.93], [8.796, 2.748, 21.066], [0.806, 8.646, 13.823], [3.545, 1.337, 20.585], [5.301, 8.0, 21.058], [8.849, 2.475, 19.016], [3.551, 0.083, 22.168], [3.553, 9.116, 20.774], [2.194, 8.761, 15.407], [7.247, 1.297, 18.497], [0.048, 3.863, 20.775], [8.039, 8.702, 13.015], [3.525, 2.847, 16.667], [8.364, 8.042, 14.676], [5.552, 2.51, 18.824], [5.374, 8.939, 17.189], [-0.036, 2.672, 16.872], [3.313, 7.184, 15.486], [5.567, 2.369, 15.126], [3.178, 1.286, 13.865], [7.074, 7.942, 16.922], [3.047, 4.03, 11.592], [4.041, 1.44, 15.462], [1.218, 3.818, 14.912], [0.08, 2.125, 14.948], [7.253, 2.652, 16.949], [0.287, 5.242, 14.485], [5.379, 2.974, 12.004], [1.351, 0.047, 17.677], [4.506, -0.14, 16.121], [7.308, 1.724, 14.593], [1.625, 8.894, 17.251]]}, "run_times": ["melt and quench of 2 cells with the learned potential PET-MAD, 64 runs (165 atoms): 2,270 to 5,485 s each on 4 vCPUs (AMD EPYC, Intel Xeon).", "r²SCAN relaxation, 128 runs (165 atoms): 124 to 843 s each on 16 vCPUs (AMD EPYC, Intel Xeon).", "HSE06 single point, 4 runs (165 atoms): 485 to 1,230 s each on 16 vCPUs (AMD EPYC, Intel Xeon)."]}